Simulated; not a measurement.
{"formula": "Mg5Ag6Zn", "space_group": "Immm", "property": "orbital make-up of the electronic states", "method": {"name": "r²SCAN, with Löwdin's projections of the states", "program": "our DFT code", "known_error": "In our tests on 61 crystals, our DFT code and VASP agreed within 0.05 eV on a centre and 1 point on a share nine times in ten, but another choice of orbitals often changes a share by 10 to 60% of itself, and typically moves a centre by 0.1 eV, or by 0.3 for an early metal's d and 0.7 for a metal's p."}, "notes": ["Our DFT code projects the states on free atoms' orbitals, made orthogonal by Löwdin's method, and our own script averages over energy, so counts and shares are approximate.", "A shell's centre is the mean energy of the middle 80% of its filled states, over all its element's atoms, and its marks are the means around their 10% and 90% points. Its count includes its share of the bonds, so a formally empty shell has one too.", "In our tests against measurement (in arXiv:1505.05245 and arXiv:2007.11150), r²SCAN put the d states of Zn and Cd 1.6 to 3.2 eV too high.", "Energies are from the Fermi level, and states are counted down to −12 eV, or −17 for Zn 3d. A shell may have gaps between its marks, so its centre is a mean and needn't be a level. Weight in a distant band can pull a mark far out, and the centre too.", "Densities of states are of both spins, and are converged to about 5%, except beside narrow peaks and in dips. Those at the Fermi level are averaged over about 0.1 eV, so beside a steep edge they take in its tail."], "caution": "Some of these results are doubtful; see the notes after them.", "structure": {"cell": {"a": 4.618, "b": 6.578, "c": 13.872}, "sites": [["Mg", "2a", 0, 0, 0], ["Mg", "4i", 0, 0, 0.3276], ["Mg", "4j", 0.5, 0, 0.1657], ["Ag", "4h", 0, 0.2352, 0.5], ["Ag", "8l", 0, 0.2581, 0.1608], ["Zn", "2d", 0.5, 0, 0.5]], "relaxed_in": "r²SCAN", "starting_structure": "a calculated one from the Alexandria database"}, "values": {"filled_shells": {"Ag 4d": {"electrons_per_atom": 9.9, "centre_eV": -5.39, "lower_mark_eV": -6.1, "upper_mark_eV": -4.6}, "Zn 3d": {"electrons_per_atom": 10.0, "centre_eV": -7.66, "lower_mark_eV": -7.7, "upper_mark_eV": -7.0}}, "states_at_the_fermi_level_per_eV_per_atom": 0.24, "mean_states_per_eV_per_atom_in_ranges_from_the_fermi_level": {"−1.5 to 0 eV": 0.3, "−0.3 to 0 eV": 0.26, "0 to 0.3 eV": 0.25, "0 to 1.5 eV": 0.23}, "shares_at_the_fermi_level_percent": {"Ag 4d": 5, "the rest": 95}, "states_at_the_fermi_level_per_eV_per_atom_of_its_element": {"Ag 4d": 0.024, "Zn 3d": 0.004}}, "ground_state": {"method": "r²SCAN", "program": "our DFT code", "energy_above_hull_meV_per_atom": 5, "magnetic_order": "none"}, "notes_on_the_results": {"notes": ["Within 1.5 eV of the Fermi level the density of states, per eV and atom and averaged over about 0.1 eV, is highest (0.32) at −0.85 eV. Within 1.5 eV of the Fermi level it is lowest (0.21) at +1.45 eV.", "The rest of the states lies in shells that aren't named, such as most elements' outer s, or in no orbital, as between the atoms. At the Fermi level it is so large that the named shells are a poor description. Most metals' empty p shells aren't projected on, so their neighbours' counts and shares take in part of that weight."]}, "run_times": {"this_property": ["Our DFT code, r²SCAN single point with density of states (12 atoms, 8×8×8 k-mesh, 15×15×15 k-mesh for the density of states): 55 s on 16 vCPUs (AMD EPYC)."]}}